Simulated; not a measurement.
{"formula": "K3PuO4(OH)2·2H2O", "space_group": "P2_1/c", "property": "electric field gradients and quadrupole couplings", "method": {"name": "r²SCAN+U (U = 1 eV on Pu)", "program": "dft", "known_error": "In our tests on 74 crystals, none a known magnet or with a U, 83 quadrupole couplings lay typically 10% from the measured ones, but small ones can be far off, and in four salts with nearly degenerate d orbitals Fe's Mössbauer splittings were mostly 1.6 to 3 times too large."}, "notes": ["The gradients are for atoms at rest. Vzz is the tensor's principal value of largest size. A coupling is the size of eQVzz/h, for the isotope's tabulated quadrupole moment Q (Stone, IAEA, INDC(NDS)-0833, 2021). A site's number counts its element's sites in the structure's order.", "Spin–orbit coupling is left out, which can move the gradients at and beside Pu. In our tests it moved some heavy elements' by next to nothing, and Bi's in Bi₂Se₃ by over half.", "The gradients are those of the magnetic state, whose order, uneven filling of the orbitals or slight distortion can give a site a gradient or an asymmetry that the structure's symmetry forbids. Where it makes a site's atoms differ, the largest is given. An NQR line leaves out the hyperfine field of that order, which would split it.", "Our tests had no ²H. Where water or a CH₃, NH₃ or NH₄ group turns, a measured coupling is an average, and can be far smaller.", "The remaining notes are on the crystal's structure and ground state.", "With spin–orbit coupling a gap in r²SCAN+U is usually too narrow, so it needn't be nearer the real one than the gap without.", "r²SCAN+U can choose the wrong magnetic order, or give one to a crystal that really has none."], "caution": "Some of these results are doubtful; see the notes after them.", "structure": {"cell": {"a": 7.477, "b": 8.281, "c": 7.863, "beta": 117.04}, "sites": [["K", "2a", 0, 0, 0], ["K", "4e", 0.416, 0.1919, 0.9549], ["Pu", "2c", 0, 0, 0.5], ["O", "4e", 0.134, 0.1941, 0.5703], ["O", "4e", 0.1979, 0.5885, 0.3001], ["O", "4e", 0.2002, 0.5768, 0.9212], ["O", "4e", 0.4374, 0.5026, 0.7636], ["H", "4e", 0.1715, 0.6999, 0.3214], ["H", "4e", 0.353, 0.5287, 0.8271], ["H", "4e", 0.4288, 0.5245, 0.1344]], "relaxed_in": "r²SCAN+U (U = 1 eV on Pu)", "starting_structure": "a calculated one from the Materials Project"}, "values": {"sites": {"K1": {"Vzz_1e21_V_per_m2": 2.66, "asymmetry": 0.93, "Vzz_axis": "at 87° to its shortest bond (to O)", "isotope": "39K", "quadrupole_coupling_size_MHz": 3.87, "highest_NQR_line_MHz": 2.2}, "K2": {"Vzz_1e21_V_per_m2": 1.13, "asymmetry": 0.73, "Vzz_axis": "at 73° to the line to its nearest atom, an H", "isotope": "39K", "quadrupole_coupling_size_MHz": 1.64, "highest_NQR_line_MHz": 0.892}, "Pu": {"Vzz_1e21_V_per_m2": null}, "O1": {"Vzz_1e21_V_per_m2": 5.83, "asymmetry": 0.51, "isotope": "17O", "quadrupole_coupling_size_MHz": 3.61, "highest_NQR_line_MHz": 1.04}, "O2": {"Vzz_1e21_V_per_m2": 11.1, "asymmetry": 0.41, "isotope": "17O", "quadrupole_coupling_size_MHz": 6.87, "highest_NQR_line_MHz": 2.0}, "O3": {"Vzz_1e21_V_per_m2": 5.65, "asymmetry": 0.47, "isotope": "17O", "quadrupole_coupling_size_MHz": 3.5, "highest_NQR_line_MHz": 1.01}, "O4": {"Vzz_1e21_V_per_m2": -12.7, "asymmetry": 0.89, "isotope": "17O", "quadrupole_coupling_size_MHz": 7.87, "highest_NQR_line_MHz": 2.12}, "H1": {"Vzz_1e21_V_per_m2": 3.9, "asymmetry": 0.03, "isotope": "2H", "quadrupole_coupling_size_MHz": 0.27, "highest_NQR_line_MHz": 0.204}, "H2": {"Vzz_1e21_V_per_m2": 3.01, "asymmetry": 0.15, "isotope": "2H", "quadrupole_coupling_size_MHz": 0.208, "highest_NQR_line_MHz": 0.164}, "H3": {"Vzz_1e21_V_per_m2": 3.36, "asymmetry": 0.11, "isotope": "2H", "quadrupole_coupling_size_MHz": 0.232, "highest_NQR_line_MHz": 0.18}}}, "ground_state": {"method": "r²SCAN+U", "program": "dft", "energy_above_hull_meV_per_atom": 18, "magnetic_order": "ferromagnetic", "kind_of_order_is_decided_in_this_method": false}, "notes_on_the_results": {"notes": ["In 10²¹ V/m², Vzz comes out as +98.7 (asymmetry 0.50) at Pu. That isn't given as a value, since the f shell may be partly filled, and this calculation can't be relied on for which of its orbitals are filled.", "Where the asymmetry is near 1, Vzz's sign and axis say little.", "The remaining notes are on the crystal's structure and ground state.", "The crystal lies 18 meV per atom above another structure of this formula, one from the Materials Project in space group P2_1/c too but with its atoms arranged differently.", "The ground state's moments on plutonium are the spins alone, without the orbital moments that spin–orbit coupling brings. The real moments on plutonium, and their order, may be quite different, or they may vanish.", "The magnetic order is undecided, since the lowest states are too close to rank with confidence.", "The gap depends on the order: in r²SCAN+U and on the same k-points, another state, with opposed spins and no net moment, has a gap that is 0.08 eV wider.", "The electrons with a U may settle in several states, and this is the lowest that a search found in this cell."]}, "run_times": {"this_property": ["r²SCAN+U single point with electric field gradients (36 atoms, 90 k-points, spin-polarised): 50 s on 16 vCPUs (AMD EPYC)."]}}